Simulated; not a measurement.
{"formula": "GaAl2P3", "space_group": "Cc", "property": "self-trapping of a carrier as a small polaron", "of": {"carrier": "hole"}, "method": {"name": "r²SCAN supercell at one k-point, searched from several distortions in PBEsol, with the carrier's self-interaction avoided by taking its energy from an orbital of the distorted, neutral cell and its forces from a run with a twentieth of it", "program": "VASP 6.6.1, with our DFT code for the permittivities", "known_error": "In 34 cases in oxides and halides, of which only three were free holes, it agreed with measurement on whether a carrier traps itself."}, "notes": ["A starting distortion around a single atom was calculated for P, and for no other element.", "Only a few of the crystal's bonds and sites were distorted, so a trap elsewhere isn't ruled out.", "The remaining notes are on the crystal's structure and ground state.", "The gap in r²SCAN is typically 20 to 30% too narrow, by our tests."], "values": {"trapping_energy_eV": 0.0}, "structure": {"cell": {"a": 6.702, "b": 11.606, "c": 6.701, "beta": 109.48}, "sites": [["Ga", "4a", 0, 0.083, 0], ["Al", "4a", 0.0002, 0.2499, 0.5001], ["Al", "4a", 0.4996, 0.0834, 0.5], ["P", "4a", 0.3749, 0.4168, 0.1252], ["P", "4a", 0.3752, 0.2503, 0.6251], ["P", "4a", 0.3749, 0.0834, 0.125]], "relaxed_in": "r²SCAN", "starting_structure": "a calculated one from the Alexandria database"}, "ground_state": {"method": "r²SCAN", "program": "our DFT code", "energy_above_hull_meV_per_atom": 3, "magnetic_order": "none"}, "notes_on_the_results": {"notes": ["The supercell has 48 atoms, and its images lie 10.2 Å apart. In that cell, at one mean-value k-point, away from Γ, VASP relaxed three starting distortions with PBEsol, in which none bound the hole, and then the likeliest of them with r²SCAN. In r²SCAN, at that k-point, the undistorted cell's highest filled orbital is 82% on P, 11% on Ga and 6% on Al, counting only what lies within spheres about the atoms.", "No self-trapped hole was found. From the likeliest starting structure it spread too far to count as localised in both functionals, even when the forces that it exerts on the atoms were artificially increased. So the trapping energy is given as 0. A large polaron, wider than the cell, isn't ruled out."]}, "run_times": {"this_property": ["Our DFT code, r²SCAN single point (12 atoms, 36 k-points): 8 s on 4 vCPUs (AMD EPYC).", "Our DFT code, r²SCAN DFPT Γ-point phonons, permittivity and Born charges with their ground state (12 atoms, 4×4×4 k-mesh, 6×6×6 k-mesh for the density and further k-points of its own for the field's response): 83 s on 16 vCPUs (AMD EPYC)."]}}